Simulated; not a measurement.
{"formula": "C14H10Cl2N2O", "space_group": "P-1", "property": "refractive index and optical absorption", "method": {"name": "r²SCAN+rVV10 by independent particles, moved to HSE06's gap, without excitons, local fields, phonons or spin–orbit coupling", "program": "dft", "known_error": "In our tests on three crystals of molecules or rare-gas atoms the refractive index was 6 to 9% too high, partly because their relaxed cells are denser than the measured ones."}, "notes": ["Local fields, which are strong in a molecule or a molecular ion, would lower the index most along its bonds, and can halve the birefringence, though they hardly changed a carbonate's.", "The onsets rest on HSE06's gap, which is too narrow in such crystals, and leave out excitons, which lower a real edge and so take back much of that error, or reverse it. In our two tests, that gap lay 0.3 and 0.4 eV above the measured edge of absorption.", "Coordinates of k are in the reciprocal axes of the conventional cell.", "The remaining notes are on the crystal's structure and ground state.", "In a crystal of molecules, the gap in r²SCAN+rVV10 was typically 35 to 45% narrower than by G₀W₀ in our tests."], "structure": {"cell": {"a": 7.68, "b": 9.11, "c": 9.741, "alpha": 102.77, "beta": 91.03, "gamma": 102.98}, "sites": [["C", "2i", 0.0162, 0.1739, 0.1881], ["C", "2i", 0.0146, 0.6819, 0.7506], ["C", "2i", 0.0571, 0.9543, 0.759], ["C", "2i", 0.1167, 0.6659, 0.6338], ["C", "2i", 0.1605, 0.9383, 0.6423], ["C", "2i", 0.1868, 0.7925, 0.5777], ["C", "2i", 0.3289, 0.3103, 0.9165], ["C", "2i", 0.3324, 0.1879, 0.6597], ["C", "2i", 0.3926, 0.3443, 0.0565], ["C", "2i", 0.3973, 0.2143, 0.8101], ["C", "2i", 0.4043, 0.3207, 0.5907], ["C", "2i", 0.4013, 0.8196, 0.0098], ["C", "2i", 0.4657, 0.8487, 0.1496], ["C", "2i", 0.4726, 0.7224, 0.9074], ["H", "2i", 0.0428, 0.4177, 0.2075], ["H", "2i", 0.03, 0.0659, 0.8045], ["H", "2i", 0.0987, 0.1607, 0.0991], ["H", "2i", 0.141, 0.5538, 0.5852], ["H", "2i", 0.2117, 0.2299, 0.4306], ["H", "2i", 0.2643, 0.7804, 0.4857], ["H", "2i", 0.2951, 0.8707, 0.9823], ["H", "2i", 0.3408, 0.4233, 0.1359], ["H", "2i", 0.3619, 0.405, 0.4194], ["H", "2i", 0.4215, 0.6969, 0.7983], ["O", "2i", 0.4624, 0.5781, 0.3524], ["N", "2i", 0.2318, 0.0649, 0.5843], ["N", "2i", 0.318, 0.3181, 0.4705], ["Cl", "2i", 0.1539, 0.3871, 0.8716], ["Cl", "2i", 0.3713, 0.9636, 0.2789]], "relaxed_in": "r²SCAN+rVV10", "starting_structure": "a measured one from the Crystallography Open Database"}, "values": {"refractive_index_at_long_wavelengths": 1.78, "electronic_permittivity": 3.18, "refractive_index_at_589_nm": 1.83, "refractive_index_at_589_nm_by_polarisation": {"at 21° from a": 1.76, "at 21° from c": 1.83, "at 32° from b": 1.91}, "birefringence_at_long_wavelengths": 0.136, "birefringence_at_589_nm": 0.151, "abbe_number": 20, "onset_of_direct_absorption_at_1_per_μm_eV": 3.82, "onset_above_band_gap_eV": 0.04, "onset_of_direct_absorption_at_10_per_μm_eV": 3.92, "direct_absorption_at_589_nm_per_μm": 0, "efficiency_of_an_ideal_solar_cell_0.5_μm_thick_by_direct_absorption_percent": 0.2}, "ground_state": {"method": "r²SCAN+rVV10", "program": "dft", "energy_above_hull_meV_per_atom": 317, "magnetic_order": "none"}, "notes_on_the_results": {"notes": ["Every transition is moved up by 0.91 eV, which makes the least direct gap 3.79 eV, as in HSE06. That is also its band gap, to within 0.02 eV.", "The transition across r²SCAN+rVV10's least direct gap, at the zone-boundary point k = (0.5, 0, 0), is forbidden or nearly so: its Kane energy 2|p|²/m is under 0.01 eV. The first transition at that point whose mean Kane energy is 1 eV or more lies 1.58 eV higher.", "Some polarisation reaches 1 per μm at 3.80 eV, and at 4.30 eV all of them do, a spread of 0.50 eV. The first polarisation lies at 29° from b and the last at 29° from c, 78° apart.", "Up to 11 eV, the mean ε₂, smoothed by 0.1 eV, has peaks of 1.3 at 4.0 eV, 5.2 at 5.8 eV, 0.96 at 7.6 eV and 1.4 at 8.7 eV.", "The remaining notes are on the crystal's structure and ground state.", "Its volume ends 6% smaller than in the measured structure from which it began. The calculation leaves out thermal and zero-point expansion."]}, "run_times": {"this_property": ["HSE06 single point with band energies (58 atoms, 18 k-points, bands at 6 k-points): 22 s on 32 vCPUs (AMD EPYC).", "r²SCAN+rVV10 single point with independent-particle optics (58 atoms, 36 k-points, 246 bands, k·p interpolation between the k-points): 29 s on 16 vCPUs (AMD EPYC).", "r²SCAN+rVV10 single point with independent-particle optics (58 atoms, 36 k-points, 1 k-point for the optics, 84 empty bands): 44 s on 16 vCPUs (Intel Xeon).", "Together these used 31 vCPU-minutes."]}}